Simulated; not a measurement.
{"formula": "Ta4BAs", "space_group": "P4/mcc", "property": "plasma frequency and Fermi velocity", "method": {"name": "r²SCAN", "program": "The DFT code and BoltzTraP2 26.3.1", "known_error": "In our tests on 28 metals, its plasma frequencies missed the measured ones by 13% in the median and were mostly too high, most of all in the magnets Fe and FeSn, at 1.7 and 2.6 times the measured."}, "notes": ["BoltzTraP2 interpolated the bands from 294 irreducible k-points. The sums over the Fermi surface are at 300 K, without spin–orbit coupling. The plasma frequency is Drude's, unscreened. All electrons are taken to have one mean free path λ, which isn't calculated. Correlations that make electrons heavier are left out."], "structure": {"cell": {"a": 5.931, "c": 5.157}, "sites": [["Ta", "8m", 0.1458, 0.3157, 0], ["B", "2a", 0, 0, 0.25], ["As", "2c", 0.5, 0.5, 0.25]], "relaxed_in": "r²SCAN", "starting_structure": "a calculated one from the Alexandria database"}, "values": {"plasma_frequency_eV": 3.63, "rms_fermi_velocity_1e5_m_per_s": 4.76, "resistivity_times_mean_free_path_1e-16_ohm_m2": 19.3, "lowest_plasma_frequency_eV": 3.37, "highest_plasma_frequency_eV": 4.11, "resistivity_times_mean_free_path_along_best_axis_1e-16_ohm_m2": 16.3, "resistivity_times_mean_free_path_along_worst_axis_1e-16_ohm_m2": 21.2}, "ground_state": {"method": "r²SCAN", "program": "dft", "energy_above_hull_meV_per_atom": 105, "magnetic_order": "none"}, "notes_on_the_results": {"notes": ["The plasma frequency is 3.37 eV in the ab plane and 4.11 along c, with a root mean square of 3.63. On their own k-mesh, these sums have 0.34 states per eV and atom at the Fermi level.", "The resistivity times λ is 21.2 × 10⁻¹⁶ Ω m² in the ab plane and 16.3 along c, with a harmonic mean of 19.3."]}, "run_times": {"this_property": ["r²SCAN single point with band energies (12 atoms, 250 k-points, bands at 54 k-points): 35 s on 4 vCPUs (Intel Xeon).", "r²SCAN single point with band energies, 4 runs (12 atoms, 250 k-points): from 8 s (bands at 294 k-points) to 22 s (bands at 120 k-points) on 16 vCPUs, summing to 54 s.", "BoltzTraP2, band interpolation and Boltzmann transport, 3 runs (12 atoms, 8 bands): from 6 s (54 irreducible k-points) to 7 s (294 irreducible k-points) on 4 vCPUs (AMD EPYC), summing to 19 s.", "Together these used 18 vCPU-minutes."]}}